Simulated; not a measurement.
{"formula": "BaP2O6", "space_group": "P2_1/c", "property": "refractive index and optical absorption", "method": {"name": "r²SCAN by independent particles, moved to HSE06's gap, without excitons, local fields, phonons or spin–orbit coupling", "program": "dft", "known_error": "In our tests on 54 crystals with direct gaps over 1.2 eV, it missed the refractive index measured below the gap by 3% on average, while Abbe numbers were about a quarter too high, and absorption near the edge was often only half the measured."}, "notes": ["The onsets share the error of HSE06's gap. In our tests on 19 crystals other than halides to which it gave over 6 eV, HSE06 missed the measured gap, mostly an edge of absorption, by 0.65 eV on average, and was usually too narrow.", "The remaining notes are on the crystal's structure and ground state.", "The gap in r²SCAN is typically 20 to 30% too narrow, by our tests."], "structure": {"cell": {"a": 7.539, "b": 6.932, "c": 11.783, "beta": 124.72}, "sites": [["Ba", "4e", 0.1805, 0.0967, 0.3236], ["P", "4e", 0.2069, 0.7045, 0.5781], ["P", "4e", 0.4565, 0.6068, 0.3363], ["O", "4e", 0.0648, 0.6836, 0.6281], ["O", "4e", 0.1134, 0.7255, 0.9357], ["O", "4e", 0.2901, 0.0302, 0.8174], ["O", "4e", 0.3171, 0.0029, 0.1021], ["O", "4e", 0.4069, 0.6591, 0.1849], ["O", "4e", 0.4985, 0.7087, 0.9128]], "relaxed_in": "r²SCAN", "starting_structure": "a measured one from the Crystallography Open Database"}, "values": {"refractive_index_at_long_wavelengths": 1.63, "electronic_permittivity": 2.65, "refractive_index_at_589_nm": 1.64, "refractive_index_at_589_nm_by_polarisation": {"nearly perpendicular to the bc plane": 1.63, "at 5° from c": 1.64, "along b": 1.65}, "birefringence_at_long_wavelengths": 0.013, "birefringence_at_589_nm": 0.013, "abbe_number": 80, "onset_of_direct_absorption_at_1_per_μm_eV": 8.27, "onset_above_band_gap_eV": 0.72, "onset_of_direct_absorption_at_10_per_μm_eV": 9.0, "direct_absorption_at_589_nm_per_μm": 0, "efficiency_of_an_ideal_solar_cell_0.5_μm_thick_by_direct_absorption_percent": 0.0}, "measured": ["Measured on Ba(PO3)2 (amorphous): refractive index 1.5899 (at 546.06 nm, melt-quenched glass).", "Measured on Ba(PO3)2 (amorphous): refractive index 1.585 (at 589.3 nm, melt-quenched metaphosphate glass, nominal composition).", "Measured on Ba(PO3)2 (amorphous): refractive index 1.585 (at 589.3 nm, melt-quenched glass, nominal batch composition).", "Measured on Ba(PO3)2 (amorphous): refractive index 1.5899 (at 546.1 nm)."], "ground_state": {"method": "r²SCAN", "program": "dft", "energy_above_hull_meV_per_atom": 0, "magnetic_order": "none"}, "notes_on_the_results": {"notes": ["Every transition is moved up by 1.15 eV, which makes the least direct gap 7.55 eV, as in HSE06. That is also its band gap.", "The transition across r²SCAN's least direct gap, at Γ, is forbidden or nearly so: its Kane energy 2|p|²/m is under 0.01 eV. The first transition at that point whose mean Kane energy is 1 eV or more lies 0.86 eV higher.", "Direct absorption that is under 1 per μm, but can still matter in a thick piece, begins at the least direct gap of 7.55 eV.", "Some polarisation reaches 1 per μm at 8.20 eV, and at 8.47 eV all of them do, a spread of 0.27 eV. The first polarisation lies along b and the last at 18° from a, 90° apart.", "Up to 15 eV, the mean ε₂, smoothed, has a peak of 3.9 at 11.0 eV."]}, "run_times": {"this_property": ["HSE06 single point with band energies (36 atoms, 12 k-points, bands at 6 k-points): 35 s on 16 vCPUs (AMD EPYC).", "r²SCAN single point with independent-particle optics, 2 runs (36 atoms, 36 k-points): 20 s (1 k-point for the optics, 94 empty bands) and 5.7 min (136 empty bands) on 16 vCPUs (AMD EPYC).", "Together these used 1.8 vCPU-hours."]}}